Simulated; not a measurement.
{"series": "Knocking atoms off Si(111), with one H on each top Si atom, then modified (added H: 8 in the cell, or 6.9 per nm²), along the normal", "what_changes": "the kicked atoms", "about": "These values are gathered from the members' own records, and the series may have further members that aren't given here. A pair of members is compared in the methods that have both. The methods disagree on it if two put it in opposite orders, each by more than any stated margin, and it's otherwise too close to tell if one is within that margin. Signs are counted likewise. A percentage is null where the mean size is within the margin. Agreement between methods doesn't show that they're right.", "quantities": [{"quantity": "the least kick that takes it off, in eV", "methods_and_checks": ["Molecular dynamics in r²SCAN in VASP, on few k-points, with each threshold found to within 3%. Where surfaces are compared, each has one site, chosen for its few bonds to the host, and beside a foreign atom if any is. It needn't be the easiest site. A group's atoms all get the same velocity, and the threshold for a recoil of just one of them could be quite different. A sample was searched again in other functionals. Three thresholds in r²SCAN were checked against electron-beam damage. A threshold's largest part is the energy to free an atom, which was checked by 24 elements' cohesive energies, without zero-point or spin–orbit terms. In r²SCAN those are a mean of 0.36 eV (6%) off, and the differences between elements 0.51 eV (25%), of which 94% have the right sign. The three thresholds meet the marks that were set beforehand, but those differences miss theirs, of 20%, so a comparison between elemental solids is rough."], "members": [{"member": "H from atom 77, with 1 bond to Si", "r²SCAN": 4.13}, {"member": "SiH₃ from atom 52, with 1 bond to Si", "r²SCAN": 3.73}]}, {"quantity": "the frozen removal energy, in eV", "methods_and_checks": ["In VASP, on few k-points. The energy to take the kicked atoms far away with every atom frozen, theirs and the slab's, as single points on the r²SCAN structure. The slab and the free atoms are each neutral, and each the lowest that a few starting spins led to. The other methods start from r²SCAN's electronic states, and only rVV10 has long-range dispersion. Nothing relaxes, so it's more than a desorption energy. It can't be measured."], "members": [{"member": "H from atom 77, with 1 bond to Si", "r²SCAN": 3.82, "r²SCAN+rVV10": 3.83, "PBEsol": 3.85, "RPBE": 3.69, "HSE06": 3.81}, {"member": "SiH₃ from atom 52, with 1 bond to Si", "r²SCAN": 2.87, "r²SCAN+rVV10": 3.03, "PBEsol": 3.05, "RPBE": 2.52, "HSE06": 2.89}], "agreement": {"margin": 0.1, "all methods": {"on_each_member's_sign": {"agree": 2, "disagree": 0}, "on_each_pair's_order": {"agree": 1, "disagree": 0}}, "r²SCAN+rVV10 against r²SCAN": {"on_each_member's_sign": {"agree": 2, "disagree": 0}, "on_each_pair's_order": {"agree": 1, "disagree": 0}, "mean_difference": 0.085, "mean_absolute_difference_as_percent_of_the_mean_size": 2.5, "mean_absolute_difference_in_changes_between_members_as_percent_of_their_mean_size": 15.8}, "PBEsol against r²SCAN": {"on_each_member's_sign": {"agree": 2, "disagree": 0}, "on_each_pair's_order": {"agree": 1, "disagree": 0}, "mean_difference": 0.105, "mean_absolute_difference_as_percent_of_the_mean_size": 3.1, "mean_absolute_difference_in_changes_between_members_as_percent_of_their_mean_size": 15.8}, "RPBE against r²SCAN": {"on_each_member's_sign": {"agree": 2, "disagree": 0}, "on_each_pair's_order": {"agree": 1, "disagree": 0}, "mean_difference": -0.24, "mean_absolute_difference_as_percent_of_the_mean_size": 7.2, "mean_absolute_difference_in_changes_between_members_as_percent_of_their_mean_size": 23.2}, "HSE06 against r²SCAN": {"on_each_member's_sign": {"agree": 2, "disagree": 0}, "on_each_pair's_order": {"agree": 1, "disagree": 0}, "mean_difference": 0.005, "mean_absolute_difference_as_percent_of_the_mean_size": 0.4, "mean_absolute_difference_in_changes_between_members_as_percent_of_their_mean_size": 3.2}}}]}